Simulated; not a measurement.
{"formula": "Ba2NBr", "space_group": "R-3m", "property": "effective masses", "method": {"name": "r²SCAN+rVV10 without spin–orbit coupling or phonons, as the bare bands' conductivity masses, averaged over each edge's carriers at 300 K", "program": "The DFT code and BoltzTraP2 26.3.1", "known_error": "In our tests against HSE06 with spin–orbit coupling, r²SCAN's mean masses were 8% off for the electrons of 12 semiconductors and 13% off for the holes of nine, which were mostly too light."}, "notes": ["A carrier's mass is the harmonic mean over directions.", "The distance to the next band is the least at one k-point, among the states within 0.1 eV of the edge.", "Coordinates of k are in the reciprocal axes of the conventional cell.", "The remaining notes are on the crystal's structure and ground state.", "A real form can lie above another if it is made at high pressure or temperature. DFT can also misrank two forms, as r²SCAN puts rutile above anatase, and hcp Co above bcc.", "The gap in r²SCAN+rVV10 is typically 20 to 30% too narrow, by our tests."], "values": {"electron_mass_mₑ": 0.57, "electron_masses_by_direction_mₑ": {"in the ab plane": 0.53, "along c": 0.66}, "electron_density_of_states_mass_mₑ": 1.3, "effective_density_of_conduction_states_at_300_K_per_cm3": 3.9e+19, "conduction_bottom_at": "zone-boundary point k = (0, 0.5, 1)", "distance_to_the_next_conduction_band_eV": 2.28, "hole_mass_mₑ": 1.9, "hole_masses_by_direction_mₑ": {"in the ab plane": 1.7, "along c": 2.6}, "hole_density_of_states_mass_mₑ": 4.9, "effective_density_of_valence_states_at_300_K_per_cm3": 2.7e+20, "valence_top_at": "zone-boundary point k = (0, 0.5, 1)", "distance_to_the_next_valence_band_eV": 0.24}, "structure": {"cell": {"a": 4.11, "c": 23.607}, "sites": [["Ba", "6c", 0, 0, 0.2714], ["N", "3a", 0, 0, 0], ["Br", "3b", 0, 0, 0.5]], "relaxed_in": "r²SCAN+rVV10", "starting_structure": "a calculated one from the Materials Project"}, "ground_state": {"method": "r²SCAN+rVV10", "program": "dft", "energy_above_hull_meV_per_atom": 7, "magnetic_order": "none"}, "notes_on_the_results": {"notes": ["The remaining notes are on the crystal's structure and ground state.", "The crystal lies 7 meV per atom above another structure of this formula, one from our own calculations in space group P-3m1."]}, "run_times": {"this_property": ["r²SCAN+rVV10 single point with band energies, 5 runs (4 atoms, 100 k-points): from 6 s (bands at 58 k-points) to 11 s (bands at 320 k-points) on 4 vCPUs (AMD EPYC), summing to 48 s.", "BoltzTraP2, band interpolation and Boltzmann transport (4 atoms, 4 bands, 516 irreducible k-points): 7 s on 4 vCPUs (Intel Xeon).", "Together these used 3.7 vCPU-minutes."]}}